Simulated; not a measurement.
{"formula": "K2PdSe10", "space_group": "Pbam", "property": "relaxed structure and ground state", "method": {"name": "r²SCAN-L", "program": "VASP 6.6.1", "in_general": "The crystal is relaxed with density functional theory in VASP, a plane-wave PAW code, using r²SCAN-L, a meta-GGA functional that takes the density's Laplacian in place of the orbitals' kinetic energy, with spin. DFT starts from a learned potential's guess (PET-MAD or PET-OMat) where that lies near the starting structure, and from the starting structure too where the guess goes far. A few collinear magnetic orders are tried wherever a moment survives, and the relaxation keeps the starting symmetry unless such an order lowers it. All this is at 0 K, for perfectly ordered crystals, without zero-point energy, spin–orbit coupling, a Hubbard U or long-range dispersion forces. VASP gives the energies, forces and stresses, and our own optimiser moves the atoms and the cell, with the stress corrected for the finite cutoff. With moments it converges badly in VASP at these settings. In our tests on 16 small magnets a tenth of its runs failed, and only four crystals had a result after four or more hours on 16 CPUs. Four elements that it doesn't take here converged in it to energies that seem too low by over 0.1 eV per atom, and a compound could do the same.", "caveats": ["In our tests this functional took one or more elements, which it isn't run on, to energies that seem too low by over 0.1 eV per atom. A compound could do the same."]}, "structure": {"cell": {"a": 8.459, "b": 16.674, "c": 11.117}, "sites": [["K", "4g", 0.2231, 0.1194, 0], ["K", "4h", 0.2499, 0.3873, 0.5], ["Pd", "4e", 0, 0, 0.2514], ["Se", "4g", 0.1466, 0.4069, 0], ["Se", "4h", 0.1811, 0.1776, 0.5], ["Se", "8i", 0.0319, 0.8538, 0.2308], ["Se", "8i", 0.1544, 0.6496, 0.3314], ["Se", "8i", 0.2059, 0.3236, 0.1675], ["Se", "8i", 0.2107, 0.5158, 0.2704]], "relaxed_in": "r²SCAN-L", "starting_structure": "a measured one from the Crystallography Open Database", "before_relaxation": {"space_group": "Pbam", "cell": {"a": 8.293, "b": 16.432, "c": 10.987}, "sites": [["K", "4g", 0.2224, 0.1256, 0], ["K", "4h", 0.2329, 0.3881, 0.5], ["Pd", "4e", 0, 0, 0.2515], ["Se", "4g", 0.1464, 0.4106, 0], ["Se", "4h", 0.1729, 0.1763, 0.5], ["Se", "8i", 0.0353, 0.8535, 0.2322], ["Se", "8i", 0.1555, 0.6524, 0.3329], ["Se", "8i", 0.1992, 0.3249, 0.1666], ["Se", "8i", 0.2083, 0.5175, 0.2692]]}}, "values": {"volume_Å3_per_atom": 30.15, "density_g_per_cm3": 4.13, "formation_energy_eV_per_atom": -0.436, "band_gap_eV": 0.95, "least_direct_gap_eV": 0.95, "magnetic_order": "none"}, "measured": ["The calculation began from the structure of COD 8107492 (Kim, Zeitschrift für Kristallographie - New Crystal Structures, 2023, doi:10.1515/ncrs-2023-0081)."], "notes_on_the_results": {"notes": ["Relaxed K₂PdSe₁₀: space group Pbam, 52 atoms in the primitive cell, 30.15 Å³ per atom, 4.13 g/cm³", "Neighbours: K1 has 10 Se at 3.38 to 3.88 Å [2 more Se at 4.59 Å]. K2 has 10 Se at 3.35 to 3.95 Å and 2 Pd at 3.95 Å [2 more Se at 4.46 Å]. Pd has 4 Se (2 at 2.46 and 2 at 2.47 Å) [PdSe₄ square]. Se1, Se2, Se4 and Se5 have 2 Se at 2.38 Å (103 to 108° apart) and 2 K at 3.55 to 3.95 Å. Se3 and Se6 have 1 Se at 2.38 Å, 1 Pd at 2.46 to 2.47 Å (Se–Se–Pd 109 to 110°) and 2 K at 3.35 to 3.56 Å. The shortest K–Pd distance is 3.92 Å.", "DFT ends in this structure both from the starting structure and from a learned potential's guess.", "Formation energy: −0.436 eV per atom, from bcc K (space group Im-3m), fcc Pd (space group Fm-3m, ferromagnetic in r²SCAN-L, unlike the real metal) and trigonal Se (space group P3_121).", "Magnetism: no moments survive from a start with parallel spins.", "Band gap (r²SCAN-L): 0.95 eV, direct, at Γ."]}, "run_times": {"this_calculation": ["The learned potential PET-MAD, first guess at the structure, which DFT may not use (52 atoms): 24 s on 4 vCPUs (AMD EPYC).", "VASP, r²SCAN-L single point, 5 runs (52 atoms): from 17 min (4 k-points, spin-polarised, light settings) to 81 min (32 k-points) on 16 vCPUs, summing to 4.4 h.", "The learned potential PET-OMat, finite-difference Hessian to precondition DFT's relaxation, 2 runs (52 atoms): 19 to 20 s each on 4 vCPUs (AMD EPYC).", "VASP, r²SCAN-L relaxation (52 atoms, 8 k-points, 4 steps): 62 min on 32 vCPUs (AMD EPYC).", "VASP, r²SCAN-L relaxation (52 atoms, 4 k-points, 4 steps): 80 min on 16 vCPUs (AMD EPYC).", "VASP, r²SCAN-L single point with band energies (52 atoms, 18 k-points, bands at 40 k-points): 73 min on 32 vCPUs (AMD EPYC).", "Together these used 164 vCPU-hours."]}}